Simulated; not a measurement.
{"formula": "Ca2CoSbO6", "space_group": "P2_1/m", "property": "Bader charges", "method": {"name": "r²SCAN+U (U = 2.3 eV on Co), with Bader's analysis of the density", "program": "our DFT code", "known_error": "In our tests on over 100 crystals, our DFT code's and VASP's mean charges of an element differed by 0.01 e in the median, and by about 0.3 e at most, in perchlorates, where our DFT code's match a calculation with all the electrons."}, "notes": ["Sites are numbered by element in the order of the structure's list, and are given only where an element's atoms differ by 0.05 e or more.", "A Bader charge is not an oxidation state: in a salt it's usually smaller, and in an alloy it also counts how the atoms share the space.", "Our own script averages the atoms' charges, and gives any maximum of the density on a bond between two like atoms of a non-metal or metalloid to those atoms.", "The values leave out spin–orbit coupling.", "The remaining notes are on the crystal's structure and ground state.", "In our tests on oxides, the gap in r²SCAN with a U missed measured ones by 0.5 eV on average, and was about as often too wide as too narrow.", "r²SCAN+U can choose the wrong magnetic order, or give one to a crystal that really has none."], "structure": {"cell": {"a": 5.445, "b": 7.593, "c": 5.613, "beta": 90.16}, "sites": [["Ca", "2e", 0.0172, 0.25, 0.4349], ["Ca", "2e", 0.4907, 0.25, 0.9552], ["Co", "2a", 0, 0, 0], ["Sb", "2d", 0.5, 0, 0.5], ["O", "2e", 0.6033, 0.25, 0.5335], ["O", "2e", 0.9258, 0.25, 0.0198], ["O", "4f", 0.2084, 0.046, 0.6957], ["O", "4f", 0.3072, 0.049, 0.2098]], "relaxed_in": "r²SCAN+U (U = 2.3 eV on Co)", "starting_structure": "a calculated one from the Alexandria database"}, "values": {"mean_charges_e": {"Ca": 1.61, "Co": 1.75, "Sb": 3.06, "O": -1.34}, "charges_of_unlike_sites_e": {"O1": -1.38, "O2": -1.23, "O3": -1.35, "O4": -1.36}, "mean_basin_volumes_Å3": {"Ca": 11.3, "Co": 7.8, "Sb": 8.6, "O": 12.8}}, "ground_state": {"method": "r²SCAN+U", "program": "our DFT code", "energy_above_hull_meV_per_atom": 41, "magnetic_order": "antiferromagnetic", "kind_of_order_is_decided_in_this_method": false}, "run_times": {"this_property": ["Our DFT code, r²SCAN+U single point with Bader charges (40 atoms, 90 k-points, spin-polarised): 74 s on 16 vCPUs (AMD EPYC)."]}}